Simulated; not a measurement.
{"formula": "BaZnTi2O6", "space_group": "C2/c", "property": "infrared spectrum", "method": {"name": "r²SCAN, from the harmonic vibrations at Γ and the Born charges", "program": "dft", "known_error": "In our tests of r²SCAN on 200 measured infrared and Raman lines of 41 crystals, half of the frequencies were within 1.6% and nine in ten within 7%, soft ones worst, but no intensity was compared with a measurement."}, "notes": ["By symmetry, the optical modes are 14Ag + 16Bg, seen in Raman spectra alone; and 13Au + 14Bu, seen in infrared spectra alone.", "Only a few kinds of bond are examined in naming a mode's motion, so it may also stretch others.", "The lines are at their harmonic, transverse frequencies. Stability away from Γ wasn't calculated. Intensities are areas, averaged over directions and for a mole of the formula as it's written. A relative one has the largest as 100, and is null where symmetry forbids the line. Brackets give the direction of the field that is absorbed. Only the main shares of the kinetic energy are given.", "The remaining notes are on the crystal's structure and ground state.", "In a wide-gap oxide of Ti, V, Nb, Ta, Mo or W, the gap in r²SCAN is typically 0 to 15% below the measured edge of absorption, by our tests."], "caution": "Some of these results are doubtful; see the notes after them.", "structure": {"cell": {"a": 9.165, "b": 11.567, "c": 6.374, "beta": 114.13}, "sites": [["Ba", "4e", 0, 0.1096, 0.25], ["Zn", "4e", 0, 0.7934, 0.25], ["Ti", "8f", 0.1414, 0.4229, 0.1614], ["O", "8f", 0.0849, 0.2821, 0.0435], ["O", "8f", 0.12, 0.4609, 0.4462], ["O", "8f", 0.1427, 0.0881, 0.7056]], "relaxed_in": "r²SCAN", "starting_structure": "a calculated one from the Alexandria database"}, "values": {"infrared_active_lines": 27, "strongest_line_cm-1": 633, "its_intensity_km_per_mol": 2435, "total_intensity_km_per_mol": 10239, "highest_polar_longitudinal_frequency_cm-1": 891, "lines": [{"frequency_cm-1": 9, "symmetry": "Bg", "relative_intensity": null, "raman_active": true, "kinetic_energy": "Ba 86%"}, {"frequency_cm-1": 55, "symmetry": "Bu (⊥ b)", "relative_intensity": 3, "raman_active": false, "kinetic_energy": "Ba 60%, Zn 19%, O 15%"}, {"frequency_cm-1": 91, "symmetry": "Bg", "relative_intensity": null, "raman_active": true, "kinetic_energy": "Ba 62%, O 20%, Zn 15%"}, {"frequency_cm-1": 92, "symmetry": "Bu (⊥ b)", "relative_intensity": 0, "raman_active": false, "kinetic_energy": "O 56%, Ti 24%, Ba 20%"}, {"frequency_cm-1": 95, "symmetry": "Ag", "relative_intensity": null, "raman_active": true, "kinetic_energy": "Ba 76%"}, {"frequency_cm-1": 97, "symmetry": "Bg", "relative_intensity": null, "raman_active": true, "kinetic_energy": "Zn 69%, O 21%"}, {"frequency_cm-1": 112, "symmetry": "Au (∥ b)", "relative_intensity": 2, "raman_active": false, "kinetic_energy": "Ba 50%, O 24%, Ti 19%"}, {"frequency_cm-1": 125, "symmetry": "Ag", "relative_intensity": null, "raman_active": true, "kinetic_energy": "Zn 60%, Ti 20%"}, {"frequency_cm-1": 139, "symmetry": "Au (∥ b)", "relative_intensity": 0, "raman_active": false, "kinetic_energy": "O 55%, Zn 36%"}, {"frequency_cm-1": 141, "symmetry": "Bg", "relative_intensity": null, "raman_active": true, "kinetic_energy": "Zn 33%, O 33%, Ti 31%"}, {"frequency_cm-1": 150, "symmetry": "Bu (⊥ b)", "relative_intensity": 5, "raman_active": false, "kinetic_energy": "O 35%, Ba 28%, Zn 21%"}, {"frequency_cm-1": 161, "symmetry": "Bu (⊥ b)", "relative_intensity": 17, "raman_active": false, "kinetic_energy": "Zn 41%, O 39%"}, {"frequency_cm-1": 175, "symmetry": "Bg", "relative_intensity": null, "raman_active": true, "kinetic_energy": "O 43%, Ba 32%, Zn 18%"}, {"frequency_cm-1": 177, "symmetry": "Bu (⊥ b)", "relative_intensity": 2, "raman_active": false, "kinetic_energy": "Zn 42%, O 29%, Ti 27%"}, {"frequency_cm-1": 193, "symmetry": "Ag", "relative_intensity": null, "raman_active": true, "kinetic_energy": "O 76%"}, {"frequency_cm-1": 195, "symmetry": "Bg", "relative_intensity": null, "raman_active": true, "kinetic_energy": "O 75%"}, {"frequency_cm-1": 208, "symmetry": "Au (∥ b)", "relative_intensity": 12, "raman_active": false, "kinetic_energy": "O 47%, Ti 27%, Zn 18%"}, {"frequency_cm-1": 219, "symmetry": "Bg", "relative_intensity": null, "raman_active": true, "kinetic_energy": "O 67%, Ti 29%"}, {"frequency_cm-1": 220, "symmetry": "Ag", "relative_intensity": null, "raman_active": true, "kinetic_energy": "Ti 69%, O 30%"}, {"frequency_cm-1": 245, "symmetry": "Ag", "relative_intensity": null, "raman_active": true, "kinetic_energy": "O 55%, Ti 30%"}, {"frequency_cm-1": 253, "symmetry": "Bg", "relative_intensity": null, "raman_active": true, "kinetic_energy": "O 70%, Ti 25%"}, {"frequency_cm-1": 258, "symmetry": "Au (∥ b)", "relative_intensity": 0, "raman_active": false, "kinetic_energy": "Ti 49%, O 47%"}, {"frequency_cm-1": 259, "symmetry": "Bu (⊥ b)", "relative_intensity": 0, "raman_active": false, "kinetic_energy": "O 85%"}, {"frequency_cm-1": 261, "symmetry": "Ag", "relative_intensity": null, "raman_active": true, "kinetic_energy": "O 66%, Ti 30%"}, {"frequency_cm-1": 269, "symmetry": "Au (∥ b)", "relative_intensity": 0, "raman_active": false, "kinetic_energy": "O 89%"}, {"frequency_cm-1": 287, "symmetry": "Bu (⊥ b)", "relative_intensity": 10, "raman_active": false, "kinetic_energy": "O 83%"}, {"frequency_cm-1": 299, "symmetry": "Bg", "relative_intensity": null, "raman_active": true, "kinetic_energy": "O 45%, Ti 39%, Zn 16%"}, {"frequency_cm-1": 313, "symmetry": "Ag", "relative_intensity": null, "raman_active": true, "kinetic_energy": "O 87%"}, {"frequency_cm-1": 313, "symmetry": "Bu (⊥ b)", "relative_intensity": 4, "raman_active": false, "kinetic_energy": "O 77%, Ti 19%"}, {"frequency_cm-1": 341, "symmetry": "Ag", "relative_intensity": null, "raman_active": true, "kinetic_energy": "O 84%"}, {"frequency_cm-1": 350, "symmetry": "Bg", "relative_intensity": null, "raman_active": true, "kinetic_energy": "O 80%, Zn 16%"}, {"frequency_cm-1": 354, "symmetry": "Au (∥ b)", "relative_intensity": 8, "raman_active": false, "kinetic_energy": "O 76%"}, {"frequency_cm-1": 367, "symmetry": "Bu (⊥ b)", "relative_intensity": 12, "raman_active": false, "kinetic_energy": "O 79%, Zn 16%"}, {"frequency_cm-1": 374, "symmetry": "Au (∥ b)", "relative_intensity": 4, "raman_active": false, "kinetic_energy": "O 91%"}, {"frequency_cm-1": 382, "symmetry": "Bg", "relative_intensity": null, "raman_active": true, "kinetic_energy": "O 86%"}, {"frequency_cm-1": 397, "symmetry": "Au (∥ b)", "relative_intensity": 5, "raman_active": false, "kinetic_energy": "O 62%, Ti 38%"}, {"frequency_cm-1": 406, "symmetry": "Bu (⊥ b)", "relative_intensity": 14, "raman_active": false, "kinetic_energy": "O 74%, Ti 20%"}, {"frequency_cm-1": 413, "symmetry": "Ag", "relative_intensity": null, "raman_active": true, "kinetic_energy": "O 90%"}, {"frequency_cm-1": 420, "symmetry": "Bu (⊥ b)", "relative_intensity": 16, "raman_active": false, "kinetic_energy": "Ti 45%, O 44%"}, {"frequency_cm-1": 421, "symmetry": "Bg", "relative_intensity": null, "raman_active": true, "kinetic_energy": "O 65%, Ti 23%"}, {"frequency_cm-1": 422, "symmetry": "Au (∥ b)", "relative_intensity": 0, "raman_active": false, "kinetic_energy": "O 92%"}, {"frequency_cm-1": 423, "symmetry": "Ag", "relative_intensity": null, "raman_active": true, "kinetic_energy": "O 58%, Ti 37%"}, {"frequency_cm-1": 475, "symmetry": "Bg", "relative_intensity": null, "raman_active": true, "kinetic_energy": "Ti 57%, O 43%", "motion": "stretches Ti–O"}, {"frequency_cm-1": 477, "symmetry": "Ag", "relative_intensity": null, "raman_active": true, "kinetic_energy": "O 87%"}, {"frequency_cm-1": 478, "symmetry": "Au (∥ b)", "relative_intensity": 1, "raman_active": false, "kinetic_energy": "Ti 59%, O 41%"}, {"frequency_cm-1": 553, "symmetry": "Bu (⊥ b)", "relative_intensity": 97, "raman_active": false, "kinetic_energy": "O 75%, Ti 24%", "motion": "stretches Ti–O"}, {"frequency_cm-1": 623, "symmetry": "Bg", "relative_intensity": null, "raman_active": true, "kinetic_energy": "O 67%, Ti 33%", "motion": "stretches Ti–O"}, {"frequency_cm-1": 624, "symmetry": "Ag", "relative_intensity": null, "raman_active": true, "kinetic_energy": "O 88%", "motion": "stretches Ti–O"}, {"frequency_cm-1": 633, "symmetry": "Bu (⊥ b)", "relative_intensity": 100, "raman_active": false, "kinetic_energy": "O 75%, Ti 25%", "motion": "stretches Ti–O"}, {"frequency_cm-1": 648, "symmetry": "Au (∥ b)", "relative_intensity": 63, "raman_active": false, "kinetic_energy": "O 77%, Ti 23%", "motion": "stretches Ti–O"}, {"frequency_cm-1": 684, "symmetry": "Ag", "relative_intensity": null, "raman_active": true, "kinetic_energy": "O 74%, Ti 26%", "motion": "stretches Ti–O"}, {"frequency_cm-1": 708, "symmetry": "Bg", "relative_intensity": null, "raman_active": true, "kinetic_energy": "O 77%, Ti 23%", "motion": "stretches Ti–O"}, {"frequency_cm-1": 796, "symmetry": "Bu (⊥ b)", "relative_intensity": 10, "raman_active": false, "kinetic_energy": "O 85%", "motion": "stretches Ti–O"}, {"frequency_cm-1": 799, "symmetry": "Au (∥ b)", "relative_intensity": 24, "raman_active": false, "kinetic_energy": "O 81%, Ti 19%", "motion": "stretches Ti–O"}, {"frequency_cm-1": 805, "symmetry": "Bg", "relative_intensity": null, "raman_active": true, "kinetic_energy": "O 97%", "motion": "stretches Ti–O"}, {"frequency_cm-1": 823, "symmetry": "Au (∥ b)", "relative_intensity": 12, "raman_active": false, "kinetic_energy": "O 94%", "motion": "stretches Ti–O"}, {"frequency_cm-1": 861, "symmetry": "Ag", "relative_intensity": null, "raman_active": true, "kinetic_energy": "O 84%, Ti 16%", "motion": "stretches Ti–O"}]}, "ground_state": {"method": "r²SCAN", "program": "dft", "energy_above_hull_meV_per_atom": 78, "magnetic_order": "none"}, "notes_on_the_results": {"notes": ["The second strongest line, at 553 cm⁻¹, is 97% as strong as the strongest, so a small error could make them change places.", "The Born charges, as means over directions and each element's atoms, are 2.88 for Ba, 2.28 for Zn, 4.26 for Ti and −2.28 for O. A line's dipole needn't follow from the mean Born charges, since their principal values run from −4.40 to −0.83 for O.", "The lowest vibration at Γ, at 9 cm⁻¹, is too near zero to tell whether the crystal would distort."]}, "run_times": {"this_property": ["r²SCAN DFPT Γ-point phonons, permittivity and Born charges with their ground state (20 atoms, 36 k-points, further k-points of its own for the field's response): 55 s on 16 vCPUs (Intel Xeon)."]}}